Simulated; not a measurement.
{"formula": "Mg2Sn", "space_group": "Fm-3m", "property": "point defect", "of": {"defect": "interstitial Li"}, "method": {"name": "HSE06 supercell at one k-point, with the atoms held where r²SCAN left them after a search in PBEsol, and corrected for its size", "program": "VASP 6.6.1, with our DFT code for the band gap and the permittivities, and pydefect 0.10.1 for the correction"}, "notes": ["Charges from +1 to −1 were calculated, in a supercell of 48 atoms whose images lie 11.7 Å apart. There, at one mean-value k-point, away from Γ, VASP relaxed four defect structures with PBEsol, and then, with r²SCAN, the best at each charge that the defect held. A relaxation stops, often at its first step in the second functional, once it is predicted to gain under 4 meV more in the first or 8 meV in the second, and that gain is counted. One that runs out of steps may have up to 50 meV left. The size correction (after Kumagai and Oba) uses a static permittivity of 22.", "Only the nearest neighbours are listed, so longer bonds may be left out.", "A shallow level's depth isn't the hybrid's own, since the model takes its mass and permittivity from the study in r²SCAN.", "The values leave out spin–orbit coupling.", "The remaining notes are on the crystal's structure and ground state.", "With spin–orbit coupling a gap in r²SCAN is usually too narrow, so it needn't be nearer the real one than the gap without."], "caution": "Some of these results are doubtful; see the notes after them.", "values": {"host_band_gap_eV": 0.2, "stable_charges": [1, 0], "transition_levels": [{"charges": "+1/0", "above_valence_band_eV": 0.2, "below_conduction_band_eV": 0.0, "kind": "shallow donor"}]}, "structure": {"cell": {"a": 6.76}, "sites": [["Mg", "8c", 0.25, 0.25, 0.25], ["Sn", "4a", 0, 0, 0]], "relaxed_in": "r²SCAN", "starting_structure": "a measured one from the Crystallography Open Database"}, "ground_state": {"method": "r²SCAN", "program": "our DFT code", "energy_above_hull_meV_per_atom": 0, "magnetic_order": "none"}, "notes_on_the_results": {"notes": ["VASP then ran HSE06 on two of the defect's structures and on the perfect cell, with the atoms held. Those are the states that were stable in r²SCAN or might become so, and the hybrid hasn't tested any other charge. The valence-band top is the perfect cell's highest level, moved by r²SCAN's step from its k-point to the true top, and the gap of 0.2 eV is HSE06's by our DFT code.", "As the Fermi level rises through the gap, the defect's charge goes from +1 to 0. (+1/0) is shallow: no deeper state of its electron was found, and a hydrogen-like model with a calculated band mass of 0.24 free-electron masses binds it by under 0.01 eV. No negative state was found to be stable in the gap.", "Counting from the valence-band top, the study from r²SCAN's energies, in the same gap, has (+1/0) shallow, under 0.01 eV from the conduction-band bottom by a hydrogen-like model.", "At a charge of +1, it has 8 Mg at 3.01 Å and 6 Sn at 3.32 to 3.35 Å.", "In HSE06 some of the charge is in a band at a charge of 0, so that state is left out.", "These further numbers aren't settled. A state at a charge of 0 isn't counted, since some of the charge is in a band. If it is counted, then by HSE06's own states, at +1 and 0, (+1/0) lies 0.01 eV below the conduction-band bottom. The energy of so spread an electron depends on the cell. At its one k-point, the perfect crystal's lowest empty level lies 0.21 eV above the conduction-band bottom, and the electron gains up to 0.11 eV by exchange with itself.", "The remaining notes are on the crystal's structure and ground state.", "In r²SCAN, a gap as narrow as this crystal's is often half the real one, or less."], "on_the_method": {"known_error": "This sort of defect wasn't checked systematically, but donors' levels deeper than 0.1 eV were 0.3 eV from measured ones on average, and anion vacancies' 0.5 eV."}}, "run_times": {"this_property": ["Our DFT code, r²SCAN single point (3 atoms, 5×5×5 k-mesh): 3 s on 4 vCPUs (Intel Xeon 6975P-C).", "Our DFT code, HSE06 single point with band energies (3 atoms, 6×6×6 k-mesh, bands at 2 k-points): 15 s on 16 vCPUs (Intel Xeon).", "Our DFT code, r²SCAN single point with band energies (3 atoms, 6×6×6 k-mesh, bands at 4 k-points): 3 s on 4 vCPUs (AMD EPYC).", "Our DFT code, r²SCAN DFPT Γ-point phonons, permittivity and Born charges with their ground state (3 atoms, 6×6×6 k-mesh, 9×9×9 k-mesh for the density and further k-points of its own for the field's response): 38 s on 4 vCPUs (AMD EPYC).", "pydefect, finite-size charge corrections, 5 runs: 1 to 2 s each on 4 vCPUs (AMD EPYC), summing to 9 s.", "Its runs, timed or not, include those on the perfect crystal, and the semilocal search for the defect's structures."]}}